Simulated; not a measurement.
{"formula": "LaPO4", "space_group": "P2_1/c", "property": "the gap in a hybrid made for molecules, with unscreened exchange at long range", "method": {"name": "a long-range corrected hybrid, starting from the crystal as relaxed in r²SCAN", "program": "dft", "settings": {"hybrid": "LC-wPBE"}, "run_in": "LC-ωPBE", "as_run": ["The DFT code calculated the crystal as relaxed in r²SCAN, with no atom moved, in LC-ωPBE, which has no exact exchange at short range and 100% at long range, on PBE."], "in_general": "CAM-B3LYP (Yanai et al., 2004) and LC-ωPBE (Vydrov and Scuseria, 2006) lack a crystal's screening. Spin–orbit coupling and zero-point motion are left out. Allowing for those, in our tests CAM-B3LYP's gaps were 1 to 3 eV too wide in semiconductors and main-group oxides, and LC-ωPBE's 4 to 5, reaching 5 and 7 with partly filled d shells. CAM-B3LYP was within about 1 eV in alkali halides and alkaline-earth fluorides. The DFT code gives the levels and the moments. Our own scripts find the band edges, taking levels between the k-mesh's points from a like hybrid of shorter range."}, "notes": ["The DFT code calculated the crystal as relaxed in r²SCAN, with no atom moved, in LC-ωPBE, which has no exact exchange at short range and 100% at long range, on PBE."], "structure": {"cell": {"a": 6.511, "b": 7.098, "c": 8.299, "beta": 126.42}, "sites": [["La", "4e", 0.1818, 0.16, 0.2826], ["P", "4e", 0.3078, 0.6637, 0.1953], ["O", "4e", 0.1172, 0.6694, 0.6194], ["O", "4e", 0.1959, 0.5078, 0.2507], ["O", "4e", 0.3292, 0.6074, 0.0264], ["O", "4e", 0.4187, 0.215, 0.1291]], "relaxed_in": "r²SCAN", "starting_structure": "a measured one from the Crystallography Open Database"}, "values": {"band_gap_by_LC-ωPBE_in_eV": 13.22}, "notes_on_the_results": {"notes": ["Band gap (LC-ωPBE): 13.22 eV, indirect, from the zone-boundary point k = (0.5, 0, 0) to a point near k = (0, 0.33, 0). The least direct gap is 13.36 eV, at Γ. r²SCAN's own gap is 5.37 eV, from the zone-boundary point k = (0.5, 0, 0) to a point near k = (0.32, 0, −0.37), and its least direct gap is 5.39 eV. Here k is in the reciprocal axes of the conventional cell."]}, "run_times": {"this_calculation": ["LC-ωPBE single point (24 atoms, 3×3×3 k-mesh): 1.9 min on 16 vCPUs (AMD EPYC).", "The DFT code, double-range-separated hybrid single point with band energies (24 atoms, 3×3×3 k-mesh, bands at 8 k-points): 2.2 min on 16 vCPUs (AMD EPYC).", "Together these used 66 vCPU-minutes."]}}